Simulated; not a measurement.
{"formula": "AgMg2InS4", "space_group": "I-42m", "property": "vacancy", "of": {"defect": "Mg vacancy", "charge": 0}, "method": {"name": "r²SCAN supercell, relaxed in a fixed cell", "program": "dft", "known_error": "In 25 pure metals the vacancy's energy was 0.3 eV from the measured one on average and up to 1.1 eV off, and five vacancies other than O's in compounds with a gap were 0.2 to 1.1 eV too low; no alloy or metallic compound was checked, and of magnetic compounds only two oxides, whose O vacancies were 0.3 and 0.9 eV too high."}, "notes": ["It is in a supercell of 64 atoms that repeats every 11.6 Å.", "In the compound the chemical potential of Mg is at most its element's, and wherever it is lower, the vacancy costs less by as much.", "Only the neutral defect was calculated, though in a crystal with a gap a charged one may cost less.", "The remaining notes are on the crystal's structure and ground state.", "r²SCAN puts Cu's and Ag's filled d levels too high, so such a compound's gap is typically 0.6 to 1.1 eV too narrow, and can close."], "values": {"formation_energy_with_its_atom_put_in_its_element_eV": 5.94, "the_same_with_no_atom_moved_eV": 6.08, "element_as": "hcp Mg (space group P6_3/mmc)", "change_of_net_moment_muB": 2.0}, "structure": {"cell": {"a": 5.797, "c": 11.238}, "sites": [["Ag", "2a", 0, 0, 0], ["Mg", "4d", 0, 0.5, 0.25], ["In", "2b", 0, 0, 0.5], ["S", "8i", 0.2429, 0.2429, 0.3698]], "relaxed_in": "r²SCAN", "starting_structure": "a calculated one from the Alexandria database"}, "ground_state": {"method": "r²SCAN", "program": "dft", "energy_above_hull_meV_per_atom": 15, "magnetic_order": "none"}, "notes_on_the_results": {"notes": ["Relaxing moves the nearest atoms: 4 S by 0.03 Å inwards.", "The crystal's gap in r²SCAN is 2.22 eV, and the vacancy leaves 2.0 empty states about 0.2 eV above the valence band.", "A learned potential (PET-OMat) gave DFT its first guess, and found no other low minimum by pushing the atoms around this vacancy. Two further starting structures for DFT had a new bond between two of the vacancy's anions. Those gave no clearly lower form. Also relaxed: the same site from a starting structure with bonded anions, 0.32 eV higher (its largest move is S's 1.03 Å, its shortest new contact is S–S at 2.12 Å and its highest filled level lies about 0.4 eV above the valence band); the same site from a starting structure with bonded anions, 0.39 eV higher (its largest move is S's 1.01 Å and its shortest new contact is S–S at 2.11 Å). A hybrid might put the form with bonded anions lowest, since a functional without exact exchange favours holes that are spread out. HSE with 34.5% exact exchange and spin–orbit coupling puts the Te–Te pair of CdTe's Cd vacancy 0.52 eV under the tetrahedral form (Kavanagh et al., arXiv:2103.00984)."]}, "run_times": {"this_property": ["The learned potential PET-OMat, relaxations of a supercell with a vacancy (63 atoms, 1 defect position): 34 s on 16 vCPUs (AMD EPYC).", "r²SCAN relaxation in a fixed cell, 5 runs (9 k-points): from 23 s (64 atoms, 4 steps) to 57 s (63 atoms, 8 steps) on 16 vCPUs (AMD EPYC), summing to 3.5 min.", "r²SCAN single point, 10 runs (63 atoms, spin-polarised): from 29 s to 72 s (both of those: 9 k-points) on 16 vCPUs (AMD EPYC), summing to 7.8 min.", "r²SCAN single point, 2 runs (8 atoms): 7 s (72 k-points) and 8 s (128 k-points) on 4 vCPUs (AMD EPYC).", "Together these used 3.2 vCPU-hours.", "Its runs, timed or not, include those on the perfect crystal, but not any shared ones behind its element's energy."]}}